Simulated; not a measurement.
{"formula": "Cs3O(NO2)", "space_group": "I4cm", "property": "refractive index and optical absorption", "method": {"name": "r²SCAN by independent particles, moved to HSE06's gap, without excitons, local fields, phonons or spin–orbit coupling", "program": "dft", "known_error": "In our tests on 54 crystals with direct gaps over 1.2 eV, it missed the refractive index measured below the gap by 3% on average, while Abbe numbers were about a quarter too high, and absorption near the edge was often only half the measured."}, "notes": ["The onsets share the error of HSE06's gap. In our tests on 150 semiconductors to which it gave 1 to 4 eV, HSE06 missed the measured gap by 0.3 eV on average, and was up to about 1 eV too narrow in ionic ones.", "Coordinates of k are in the reciprocal axes of the conventional cell."], "caution": "Some of these results are doubtful; see the notes after them.", "values": {"refractive_index_at_long_wavelengths": 1.84, "electronic_permittivity": 3.38, "refractive_index_at_589_nm": 1.57, "refractive_index_at_589_nm_by_polarisation": {"across c": 1.58, "along c": 1.55}, "birefringence_at_long_wavelengths": 0.065, "birefringence_at_589_nm": 0.031, "abbe_number": null, "onset_of_direct_absorption_at_1_per_μm_eV": 1.27, "onset_above_band_gap_eV": 0.03, "onset_of_direct_absorption_at_10_per_μm_eV": 1.41, "direct_absorption_at_589_nm_per_μm": 3.2, "efficiency_of_an_ideal_solar_cell_0.5_μm_thick_by_direct_absorption_percent": 24.6}, "structure": {"cell": {"a": 7.855, "c": 11.881}, "sites": [["Cs", "4a", 0, 0, 0], ["Cs", "8c", 0.1822, 0.6822, 0.2405], ["N", "4b", 0.5, 0, 0.4717], ["O", "4a", 0, 0, 0.2691], ["O", "8c", 0.096, 0.596, 0.5283]], "relaxed_in": "r²SCAN", "starting_structure": "a calculated one from the Open Quantum Materials Database"}, "ground_state": {"method": "r²SCAN", "program": "dft", "energy_above_hull_meV_per_atom": 11, "magnetic_order": "none"}, "notes_on_the_results": {"notes": ["Every transition is moved up by 1.10 eV, which makes the least direct gap 1.27 eV, as in HSE06. The band gap in HSE06 is 1.24 eV, and without phonons nothing is absorbed between the two.", "The transition across r²SCAN's least direct gap, at a point near k = (0.26, 0, 0), is forbidden or nearly so: its Kane energy 2|p|²/m is under 0.01 eV. No transition at that point up to 3.0 eV higher has a mean Kane energy of 1 eV.", "Up to 8 eV, the mean ε₂, smoothed by 0.1 eV, has peaks of 3.1 at 1.5 eV and 4.3 at 6.3 eV.", "Light of 589 nm lies above the direct gap, so the index there is the real part of a complex one, which we haven't tested and which can change fast with the wavelength. The mean index rises by 0.1247 from 656 to 486 nm, for an Abbe number of 4.6, which doesn't count, since the crystal absorbs at or near those wavelengths.", "Sunlight (AM1.5G) offers 38.2 mA/cm² above the band gap of 1.24 eV, of which a film 500 nm thick on a mirror, with no reflection at its front, absorbs 28.7. With only the radiative loss of a perfect absorber with that gap, a film's efficiency would be 24.6%. That is as uncertain as the absorption near the edge.", "The shift exceeds the gap that it corrects, so the strength of the absorption near the edge is uncertain.", "The remaining notes are on the crystal's structure and ground state.", "In r²SCAN, a gap as narrow as this crystal's is often half the real one, or less."]}, "run_times": {"this_property": ["HSE06 single point with band energies (14 atoms, 75 k-points, bands at 6 k-points): 43 s on 16 vCPUs (Intel Xeon).", "r²SCAN single point with independent-particle optics (14 atoms, 5×5×5 k-mesh, 117 bands, k·p interpolation between the k-points): 83 s on 4 vCPUs (Intel Xeon).", "r²SCAN single point with independent-particle optics (14 atoms, 5×5×5 k-mesh, 1 k-point for the optics, 19 empty bands): 37 s on 4 vCPUs (Intel Xeon).", "Together these used 19 vCPU-minutes."]}}